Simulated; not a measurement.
{"formula": "PdPtSe4", "space_group": "P2/m", "property": "electric field gradients and quadrupole couplings", "method": {"name": "r²SCAN+rVV10", "program": "dft", "known_error": "In our tests on 74 crystals, 83 quadrupole couplings of various elements lay typically 10% from the measured ones, and within 25% four times in five, though small ones can be far off."}, "notes": ["The gradients are for atoms at rest. Vzz is the tensor's principal value of largest size. A site's number counts its element's sites in the structure's order.", "Spin–orbit coupling is left out, which can move the gradients at and beside Pt. In our tests it moved some heavy elements' by next to nothing, and Bi's in Bi₂Se₃ by over half."], "caution": "Some of these results are doubtful; see the notes after them.", "structure": {"cell": {"a": 5.013, "b": 3.742, "c": 6.5, "beta": 90.19}, "sites": [["Pd", "1a", 0, 0, 0], ["Pt", "1f", 0, 0.5, 0.5], ["Se", "2m", 0.2608, 0, 0.3375], ["Se", "2n", 0.2549, 0.5, 0.8318]], "relaxed_in": "r²SCAN+rVV10", "starting_structure": "a calculated one from the Alexandria database"}, "values": {"sites": {"Pd": {"Vzz_1e21_V_per_m2": null}, "Pt": {"Vzz_1e21_V_per_m2": null}, "Se1": {"Vzz_1e21_V_per_m2": -2.8, "asymmetry": 0.71, "Vzz_axis": "along c"}, "Se2": {"Vzz_1e21_V_per_m2": 3.3, "asymmetry": 0.73, "Vzz_axis": "at 18° to its shortest bond (to Pt)"}}}, "ground_state": {"method": "r²SCAN+rVV10", "program": "dft", "energy_above_hull_meV_per_atom": 4, "magnetic_order": "none"}, "notes_on_the_results": {"notes": ["In 10²¹ V/m², Vzz comes out as +2.27 (asymmetry 0.05) at Pd and +7.84 (asymmetry 0.23) at Pt. That isn't given as a value, since it's what is left of large parts that cancel, on which our codes have disagreed.", "By Löwdin's projections, Se1's p orbital along the axis of Vzz holds 1.44 electrons, and the two across it 1.41 each on average; Se2's p orbital along the axis of Vzz holds 1.41 electrons, and the two across it 1.45 each on average. These counts move charge from anions to cations, so they compare only between sites with like neighbours, and to about 0.03 electron. In our tests an imbalance of under 0.2 electron followed the gradient poorly."]}, "run_times": {"this_property": ["r²SCAN+rVV10 single point with electric field gradients, 2 runs (6 atoms): 16 s (1,512 k-points) and 21 s (3,168 k-points) on 16 vCPUs (AMD EPYC).", "r²SCAN+rVV10 single point (6 atoms, 672 k-points): 12 s on 16 vCPUs (AMD EPYC).", "Together these used 13 vCPU-minutes."]}}